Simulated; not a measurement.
{"formula": "HgNb2O6", "space_group": "C2/m", "property": "spin–orbit splittings at the band edges", "method": {"name": "r²SCAN with spin–orbit coupling", "program": "dft", "known_error": "In our tests on 11 semiconductors with no atom heavier than tellurium, r²SCAN's split-off energies were typically 5% under the measured ones (in Carrier and Wei, arXiv:cond-mat/0403409), while its gaps are usually too narrow, and its spin splittings have had only one test against measurement (Sakano et al., arXiv:1205.3005)."}, "notes": ["The bands, and so the gap, were made self-consistent with spin–orbit coupling, with no atom moved.", "The crystal has an inversion, which with time reversal keeps every level twofold, so no band's spins are split.", "Coordinates of k are in the reciprocal axes of the conventional cell.", "The remaining notes are on the crystal's structure and ground state.", "The gap in r²SCAN is typically 20 to 30% too narrow, by our tests."], "structure": {"cell": {"a": 10.091, "b": 3.851, "c": 6.837, "beta": 112.45}, "sites": [["Hg", "2a", 0, 0, 0], ["Nb", "4i", 0.1799, 0, 0.6352], ["O", "4i", 0.0125, 0, 0.6949], ["O", "4i", 0.3035, 0, 0.4346], ["O", "4i", 0.3227, 0, 0.8866]], "relaxed_in": "r²SCAN", "starting_structure": "a calculated one from the Alexandria database"}, "values": {"r²SCAN_gap_without_the_coupling_eV": 2.61, "r²SCAN_gap_with_the_coupling_eV": 2.56, "valence_top_at": "zone-boundary point k = (1, 0, −0.5)", "conduction_bottom_at": "zone-boundary point k = (1, 0, 0)", "valence_spin_splitting_meV": 0, "valence_spin_splitting_coefficient_α_eV_Å": 0, "conduction_spin_splitting_meV": 0, "conduction_spin_splitting_coefficient_α_eV_Å": 0}, "ground_state": {"method": "r²SCAN", "program": "dft", "energy_above_hull_meV_per_atom": 8, "magnetic_order": "none"}, "notes_on_the_results": {"notes": ["Without the coupling, neither edge is a threefold level that lies clear of the other bands, so no split-off energy is given."]}, "run_times": {"this_property": ["r²SCAN+SOC single point with band energies (9 atoms, 72 k-points, with a search for the band edges over many further k-points): 7 s on 16 vCPUs (Intel Xeon)."]}}